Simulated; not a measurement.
{"formula": "KTaV2O8", "space_group": "Pnma", "property": "spin–orbit splittings at the band edges", "method": {"name": "r²SCAN with spin–orbit coupling", "program": "dft", "known_error": "In our tests on 11 semiconductors with no atom heavier than tellurium, r²SCAN's split-off energies were typically 5% under the measured ones (in Carrier and Wei, arXiv:cond-mat/0403409), while its gaps are usually too narrow, and its spin splittings have had only one test against measurement (Sakano et al., arXiv:1205.3005)."}, "notes": ["The bands, and so the gap, were made self-consistent with spin–orbit coupling, with no atom moved.", "The crystal has an inversion, which with time reversal keeps every level twofold, so no band's spins are split.", "Coordinates of k are in the reciprocal axes of the conventional cell.", "The remaining notes are on the crystal's structure and ground state.", "In a chromate or an alkali metal's vanadate, the gap in r²SCAN can be too wide, as four were by 15 to 23% in our tests."], "values": {"r²SCAN_gap_without_the_coupling_eV": 3.19, "r²SCAN_gap_with_the_coupling_eV": 3.17, "valence_top_at": "near k = (0, 0.37, 0.42)", "conduction_bottom_at": "near k = (0, 0.29, 0)", "valence_spin_splitting_meV": 0, "valence_spin_splitting_coefficient_α_eV_Å": 0, "conduction_spin_splitting_meV": 0, "conduction_spin_splitting_coefficient_α_eV_Å": 0}, "structure": {"cell": {"a": 15.111, "b": 5.583, "c": 8.632}, "sites": [["K", "4c", 0.1249, 0.25, 0.0498], ["Ta", "4c", 0.3786, 0.25, 0.1763], ["V", "4c", 0.2122, 0.25, 0.4766], ["V", "4c", 0.4765, 0.25, 0.7867], ["O", "4c", 0.1306, 0.25, 0.3578], ["O", "4c", 0.3109, 0.25, 0.3697], ["O", "4c", 0.3936, 0.25, 0.6698], ["O", "4c", 0.4429, 0.25, 0.9782], ["O", "8d", 0.0432, 0.0014, 0.759], ["O", "8d", 0.2044, 0.5075, 0.5905]], "relaxed_in": "r²SCAN", "starting_structure": "a calculated one from the Materials Project"}, "ground_state": {"method": "r²SCAN", "program": "dft", "energy_above_hull_meV_per_atom": 0, "magnetic_order": "none"}, "notes_on_the_results": {"notes": ["Without the coupling, neither edge is a threefold level that lies clear of the other bands, so no split-off energy is given."]}, "run_times": {"this_property": ["r²SCAN+SOC single point with band energies (48 atoms, 12 k-points, with a search for the band edges over many further k-points): 68 s on 16 vCPUs (Intel Xeon)."]}}